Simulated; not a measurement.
{"formula": "Bi2Cu2HfO4Se2", "space_group": "I4/mmm", "property": "spin–orbit splittings at the band edges", "method": {"name": "r²SCAN with spin–orbit coupling", "program": "dft", "known_error": "In our tests on 11 semiconductors with no atom heavier than tellurium, r²SCAN's split-off energies were typically 5% under the measured ones (in Carrier and Wei, arXiv:cond-mat/0403409), while its gaps are usually too narrow, and its spin splittings have had only one test against measurement (Sakano et al., arXiv:1205.3005)."}, "notes": ["The bands, and so the gap, were made self-consistent with spin–orbit coupling, with no atom moved.", "The crystal has an inversion, which with time reversal keeps every level twofold, so no band's spins are split.", "Coordinates of k are in the reciprocal axes of the conventional cell.", "The remaining notes are on the crystal's structure and ground state.", "r²SCAN binds monovalent Cu in oxides too weakly against divalent Cu and the metal, by about 0.1 eV for each Cu atom in our test against measurement. So it makes Cu₂O unstable against CuO and Cu, though the real one is stable.", "The ground state's two gaps alone don't show whether spin–orbit coupling has inverted the bands.", "r²SCAN puts Cu's and Ag's filled d levels too high, so such a compound's gap is typically 0.8 to 1.5 eV too narrow, and can close.", "With spin–orbit coupling a gap in r²SCAN is usually too narrow, unless the bands are inverted, so it needn't be nearer the real one than the gap without."], "caution": "Some of these results are doubtful; see the notes after them.", "values": {"r²SCAN_gap_without_the_coupling_eV": 0.68, "r²SCAN_gap_with_the_coupling_eV": 0.39, "valence_top_at": "near k = (0.17, 0.17, 1)", "conduction_bottom_at": "Γ", "valence_spin_splitting_meV": 0, "valence_spin_splitting_coefficient_α_eV_Å": 0, "conduction_spin_splitting_meV": 0, "conduction_spin_splitting_coefficient_α_eV_Å": 0}, "structure": {"cell": {"a": 3.758, "c": 23.86}, "sites": [["Bi", "4e", 0, 0, 0.393], ["Cu", "4d", 0, 0.5, 0.25], ["Hf", "2a", 0, 0, 0], ["O", "8g", 0, 0.5, 0.0517], ["Se", "4e", 0, 0, 0.1813]], "relaxed_in": "r²SCAN", "starting_structure": "a calculated one from the Alexandria database"}, "ground_state": {"method": "r²SCAN", "program": "dft", "energy_above_hull_meV_per_atom": 64, "magnetic_order": "none"}, "notes_on_the_results": {"notes": ["In so narrow a gap the coupling may have inverted the bands, which this calculation doesn't check.", "Without the coupling, neither edge is a threefold level that lies clear of the other bands, so no split-off energy is given."]}, "run_times": {"this_property": ["r²SCAN+SOC single point with band energies (11 atoms, 100 k-points, with a search for the band edges over many further k-points): 21 s on 16 vCPUs (Intel Xeon)."]}}